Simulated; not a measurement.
{"property": "capture of carriers at a defect's level", "host": "wurtzite AlN", "formula": "AlN", "space_group": "P6_3mc", "defect": "Mg on a site of Al next to Ti on a site of Al", "symbol": "Mg_Al–Ti_Al", "level": "(+1/0)", "series": ["Capture at the levels of Mg_Al–Ti_Al in wurtzite AlN", "Capture at the (+1/0) level of Mg_Al in wurtzite AlN, alone and with a neighbouring defect", "Capture at the (+1/0) level of Ti_Al in wurtzite AlN, alone and with a neighbouring defect"], "method": "Every value is calculated by DFT, and not measured, in our plane-wave PAW DFT code. Each is under its method's name: the screened hybrid HSE06; DD-r²SCAN, which is r²SCAN with a share of 1/ε∞ = 0.236 of unscreened exact exchange; the middle-range hybrid HISS; or plain r²SCAN, whose gap is too narrow. The cell has 160 sites, on r²SCAN's lattice, with one mean-value k-point and smooth cutoffs centred on 480 eV (HSE06 and HISS) and 510 eV (DD-r²SCAN and r²SCAN). Each charge's start came from a search of many sites, shapes and spins in r²SCAN and HSE06, on an earlier build. HSE06 relaxed those starts. To find two states that a downhill path joins, one charge's structure is then given the other charge and relaxed. Each method relaxed both states at those spins, and followed each along the line through the minima, with closed shells kept unpolarised. Lower electronic states were searched for at both minima's structures, and not at the other points. The points take a looser SCF tolerance than the default, which moved a test's energy by under 0.2 meV. Where the carrier leaves its orbital on the defect, the difference of the two curves is extended as a straight line. Levels have Kumagai and Oba's correction (Phys. Rev. B 89, 195205), and count from that method's own band edges. The ions beyond the cell are added, as a second vibration that a point charge displaces, to the relaxation energies, Huang–Rhys factors, light, barriers and cross-sections. Cross-sections follow Alkauskas, Yan and Van de Walle (Phys. Rev. B 90, 075202), on each method's anharmonic curves. All take HSE06's electron–phonon coupling with the bands within 26 meV of the edge, uncorrected for the cell's charge, and a point charge's Sommerfeld factor at HSE06's harmonic mean mass. That analysis is by our own code. There is no spin–orbit coupling, dispersion term, vibrational entropy or narrowing of the gap by vibrations.", "lab_check": {"result": "This kind missed most of the marks that were set before it was compared with measurements. Only its levels passed. The figures are HSE06's, mostly for Si, Ge and GaN, and no gate oxide or silicon nitride was checked.", "levels": "Passed in HSE06 and DD-r²SCAN, and missed in the other two. 55 of 57 were found, and missed by 0.13 eV on average (10% of the gap), and by up to 0.67. DD-r²SCAN's missed by 0.13, HISS's by 0.18 and r²SCAN's by 0.28. Differences within a host missed by 0.14 eV, which is 90% of their mean size, though those over 0.2 eV had the right sign in 93% of pairs. The only three in oxides (Ga₂O₃ and ZnO) were all about 0.4 eV too shallow (34 to 71% of their depth). HSE06's gaps of GaN and AlN are 8% too narrow, and the other hybrids' 5 to 16% too wide. Oxides' gaps may be further off.", "relaxation_energies": "Missed. 20 were too large by 0.17 eV on average (53% of the measured mean), as an offset and not a factor, and the other hybrids' were larger still. In GaN about 0.07 eV of that comes from how the measured ones are defined. Changes within a host were good to 28%, and those over 0.1 eV had the right sign in 96% of pairs. Ten phonon energies were 37% too low, largely as they leave out the ions beyond the cell.", "light": "Missed. All 16 energies were too low, by 0.45 eV on average (17%; DD-r²SCAN's missed by 12% and HISS's by 11%) and by up to 1.3 in ZnO, though changes over 0.2 eV within a host all had the right sign. Ten widths in GaN were within 11% on average, but their order was unreliable.", "cross_sections": "Missed badly. 30 of 44 got a value. The 16 that release under three times their relaxation energy were off by a median factor of 10, and by up to 10⁵. The other 14 were off by a median factor of about 6,000, and by up to 10¹⁰ or more, nearly all too low, as were all 7 at attractive centres.", "barriers": "Missed. The cross-sections' own had a value for only 11, which missed by 0.02 eV on average, or as much as their size. Of the 16 classical barriers on the curves, 8 were under 0.1 eV, and the rest were 0.12 to 2.3 eV. So a high barrier or a small cross-section here doesn't show that the real capture is slow."}, "known_error": "A random sample, of 69 levels of 25 defects, was repeated in HSE06 in a cell about twice as large, at one k-point. In gaps over 2 eV the levels moved by 0.3% of the gap on average, the relaxation energies by 1.5% of their mean and the barriers by 5% of theirs. In narrower gaps those were 1.3%, 7% and 27%, the last mostly in a few cases. Cross-sections typically moved under twofold, but at worst by over 10⁵ (in Ge). By the later, fuller set of those repeats, about one in nine distances between the minima, and one in seven Huang–Rhys factors, moved by 10% or more. Searching 26 crossings in all coordinates changed their barriers by about 20% of their mean, and lowered 5 by over 0.1 eV. In a small cell, VASP's HSE06 repeated 172 sums of the two relaxation energies to 0.3% of their mean in the wider gaps, and to 0.5% in the narrower. In one more it ended in another electronic state, and was 55% higher. A barrier that rests on an extended curve is rough. Searching 61 defects again, with three times the random moves, found a lower state at 7 of their 183 stable charges (4%).", "definitions": "Q is the mass-weighted distance along the straight line from the higher charge's minimum (x = 0) to the lower's (x = 1). A charge's relaxation energy is its energy at the other's structure above its own minimum. Its phonon energy is from the cell's curvature along Q about that minimum, and its Huang–Rhys factor counts the phonons in its relaxation. A barrier on the curves is the least classical energy at which the two states meet, with the carrier at its band's edge. Tunnelling or a crossing off the line can make a real activation energy far lower, and a repulsive centre's field adds to it. Marcus's is (released − λ)²/4λ, for the mean relaxation energy λ, where the two are within twofold. A capture is inverted if it releases more than the final charge's relaxation energy. Light's energies are vertical ones, between the level and that band's edge. They're given where they lie in the gap and both charges keep the carrier on the defect, and don't show that it glows. A width is at half height, for a Gaussian. It takes one vibration along the line for all those in the cell, and so is narrower than they would give wherever soft and stiff ones both take part. A cross-section is for direct capture by many phonons alone, into one final structure, and is the coefficient over √(3kT/m), with the density-of-states mass. It leaves out capture through excited or hydrogen-like states, other vibrations, Auger capture and light, so a real one can be far larger. The carrier is taken to be in its band, though many oxides trap holes by themselves. A host's atom between the sites, with an empty site beside it, has sometimes just swung aside by about 1 Å, with its bonds whole. A small v is a vacancy.", "notes_with_values_in_HSE06_unless_they_name_another_method": ["Some of these results are doubtful; see the notes after them."], "band_gap_eV": {"HSE06": 5.59, "DD-r²SCAN": 6.65, "HISS": 6.62, "r²SCAN": 4.91}, "level_above_valence_band_eV": {"HSE06": 0.22, "DD-r²SCAN": 0.71, "HISS": 0.61, "r²SCAN": -0.14}, "distance_between_the_minima_u½Å": {"HSE06": 1.08, "DD-r²SCAN": 1.18, "HISS": 1.25, "r²SCAN": 0.71}, "longest_move_of_an_atom_Å": {"HSE06": 0.1, "DD-r²SCAN": 0.12, "HISS": 0.14, "r²SCAN": 0.06}, "part_of_each_relaxation_energy_from_ions_beyond_the_cell_eV": 0.2, "states": [{"charge": 1, "net_spin_μB": 1, "structure_in_HSE06": "One Mg lies on a 4-fold site of Al, with 4 N at 1.98 to 2.21 Å. One Ti lies on a 4-fold site of Al, with 4 N at 1.88 to 1.93 Å. Those two atoms are 3.05 Å apart.", "relaxation_is_a_rough_one_from_an_extended_curve_in": "HSE06 and r²SCAN", "relaxation_energy_eV": {"HSE06": 0.58, "DD-r²SCAN": 0.71, "HISS": 0.83, "r²SCAN": 0.34}, "phonon_energy_meV": {"HSE06": 55, "DD-r²SCAN": 58, "HISS": 58, "r²SCAN": 45}, "Huang_Rhys_factor": {"HSE06": 8.7, "DD-r²SCAN": 11.0, "HISS": 13.0, "r²SCAN": 4.9}}, {"charge": 0, "net_spin_μB": 0, "structure_in_HSE06": "One Mg lies on a 4-fold site of Al, with 4 N at 2.01 to 2.07 Å. One Ti lies on a 4-fold site of Al, with 4 N at 1.86 to 1.93 Å. Those two atoms are 3.13 Å apart.", "relaxation_energy_eV": {"HSE06": 0.78, "DD-r²SCAN": 0.9, "HISS": 0.99, "r²SCAN": 0.46}, "phonon_energy_meV": {"HSE06": 67, "DD-r²SCAN": 68, "HISS": 68, "r²SCAN": 67}, "Huang_Rhys_factor": {"HSE06": 10.0, "DD-r²SCAN": 12.0, "HISS": 13.0, "r²SCAN": 5.6}}], "electron_capture": {"reaction": "Mg_Al–Ti_Al(+1) + e⁻ → Mg_Al–Ti_Al(0)", "centre": "attractive", "energy_released_eV": {"HSE06": 5.38, "DD-r²SCAN": 5.94, "HISS": 6.0, "r²SCAN": 5.04}, "barrier_rests_on_an_extended_curve_in": "r²SCAN", "barrier_on_the_curves_eV": {"HSE06": "over 2.5", "DD-r²SCAN": "over 2.5", "HISS": "over 2.5", "r²SCAN": "over 2.5"}, "Marcus's_barrier_eV": {"HSE06": "over 2.5", "DD-r²SCAN": "over 2.5", "HISS": "over 2.5", "r²SCAN": "over 2.5"}, "emitted_light_eV": {"HSE06": 4.59, "DD-r²SCAN": 5.04, "HISS": 5.01, "r²SCAN": 4.59}, "its_width_at_0_K_eV": {"HSE06": 0.6, "DD-r²SCAN": 0.63, "HISS": 0.64, "r²SCAN": 0.51}, "doubts_on_the_cross_section": "In HSE06 the capture releases over three times its relaxation energy, where one vibration gives far too little, and other routes usually take over. An attractive centre often captures much faster through its hydrogen-like states.", "direct_multiphonon_cross_section_at_300_K_cm²": {"HSE06": "under 1e-24", "DD-r²SCAN": "under 1e-24", "HISS": "under 1e-24", "r²SCAN": "under 1e-24"}, "in_HSE06": {"coupling_eV_per_u½Å": 0.027, "coupling_taken_at": "Mg_Al–Ti_Al(+1)", "Sommerfeld_factor_at_300_K": 11.0}}, "hole_capture": {"reaction": "Mg_Al–Ti_Al(0) + h⁺ → Mg_Al–Ti_Al(+1)", "centre": "neutral", "energy_released_eV": {"HSE06": 0.22, "DD-r²SCAN": 0.71, "HISS": 0.61, "r²SCAN": -0.14}, "barrier_on_the_curves_eV": {"HSE06": 0.07, "DD-r²SCAN": 0.0, "HISS": 0.02}, "Marcus's_barrier_eV": {"HSE06": 0.08, "DD-r²SCAN": 0.0, "HISS": 0.02, "r²SCAN": 0.18}, "absorbed_light_that_frees_the_carrier_eV": {"HSE06": 1.0, "DD-r²SCAN": 1.61, "HISS": 1.6, "r²SCAN": 0.32}, "doubts_on_the_cross_section": "A value over 2.7e-14 cm² passes what s-wave scattering allows at 300 K, so it only shows that the capture is very fast.", "direct_multiphonon_cross_section_at_300_K_cm²": {"HSE06": 1e-14, "DD-r²SCAN": 9.7e-14, "HISS": 5.8e-14, "r²SCAN": 2.2e-17}, "its_range_among_the_hybrids_in_decades": 1.0, "in_HSE06": {"coupling_eV_per_u½Å": 0.15, "coupling_taken_at": "Mg_Al–Ti_Al(+1)", "Sommerfeld_factor_at_300_K": 1.0, "coefficient_at_300_K_cm³_per_s": 9.7e-08, "cross_section_cm²": {"150 K": 1.3e-14, "450 K": 1e-14}, "its_activation_energy_near_300_K_eV": 0.0}}, "agreement_between_methods": {"the_level_lies": {"in the gap's lower half": "HSE06, DD-r²SCAN and HISS", "outside the gap": "r²SCAN"}, "the_lower_barrier_on_the_curves_is": {"the hole's": "HSE06, DD-r²SCAN, HISS and r²SCAN"}, "the_electron's_capture_is": {"inverted": "HSE06, DD-r²SCAN, HISS and r²SCAN"}, "the_hole's_capture_is": {"not inverted": "HSE06, DD-r²SCAN, HISS and r²SCAN"}, "range_of_λ_among_the_hybrids_as_percent_of_its_mean": 29}, "atoms_in_HSE06": {"orbital_that_takes_the_carrier": "By Löwdin's projections at x = 0.5 and one k-point, which can make like atoms differ, it has 52% on N7 (mostly p), 6% on N6 (mostly p), 6% on N11 (mostly p), 6% on N9 (mostly p), 6% on N10 (mostly p) and 6% on N5 (mostly p), and 6% on the half of the atoms that is furthest from the defect.", "bonds_and_near_distances_that_change_most_Å_from_+1_to_0": ["N7–Mg1 2.214 → 2.033", "N7–Al3 1.913 → 1.845", "N7–Al2 1.913 → 1.851", "Al1–N7 1.912 → 1.851", "N1–Mg1 2.027 → 2.073", "Al3–N8 1.869 → 1.900"], "columns": "atom | place at x = 0, in Å from the defect's middle | move to x = 1, in Å | moments at x = 0 and 1, in μB | Bader charges likewise", "nearest_atoms": ["Mg1 | 0.80 0.46 1.22 | 0.01 0.01 0.10 | 0.04 0.00 | 1.68 1.69", "Ti1 | -0.80 -0.46 -1.22 | 0.01 0.01 0.00 | 0.00 0.00 | 2.11 2.10", "N1 | -0.89 -0.52 0.66 | 0.00 0.00 -0.02 | 0.01 0.00 | -2.14 -2.12", "N2 | -2.37 0.47 -1.78 | 0.00 0.00 0.00 | 0.00 0.00 | -2.22 -2.23", "N3 | -0.78 -2.29 -1.78 | 0.00 0.00 0.00 | 0.00 0.00 | -2.22 -2.23", "N4 | 0.81 0.47 -1.73 | 0.01 0.00 -0.03 | 0.00 0.00 | -2.23 -2.23", "N5 | 2.45 -0.52 0.71 | 0.00 0.00 -0.03 | 0.04 0.00 | -2.44 -2.46", "N6 | 0.78 2.38 0.71 | 0.00 0.00 -0.02 | 0.04 0.00 | -2.43 -2.46", "N7 | 0.78 0.45 3.43 | -0.01 0.00 -0.08 | 0.58 0.00 | -1.92 -2.46", "Al1 | 2.40 -0.48 3.82 | -0.07 0.04 0.00 | 0.02 0.00 | 2.48 2.48", "Al2 | 0.78 2.32 3.82 | 0.00 -0.09 0.00 | 0.02 0.00 | 2.48 2.48", "Al3 | -0.84 -0.48 3.83 | 0.07 0.04 0.00 | 0.02 0.00 | 2.48 2.48", "N8 | -0.78 -2.25 3.20 | 0.00 0.01 0.01 | 0.00 0.00 | -2.48 -2.48", "N9 | 2.34 -0.45 5.71 | 0.01 -0.01 0.02 | 0.05 0.00 | -2.44 -2.48", "N10 | 0.78 2.25 5.71 | 0.00 0.01 0.02 | 0.05 0.00 | -2.44 -2.48", "N11 | -0.78 -0.45 5.71 | -0.01 -0.01 0.02 | 0.05 0.00 | -2.44 -2.48"]}, "curves_in_HSE06": {"columns": "x | Q in u½Å | the cell's energy in eV above its own minimum, of Mg_Al–Ti_Al(+1) | of Mg_Al–Ti_Al(0). Brackets mark a point that the curve leaves out, as one charge's electrons are changing their state there or before it, and a dash one that wasn't obtained.", "points": ["-2.46 | -2.66 | 2.590 | 5.970", "-1.80 | -1.94 | 1.394 | 4.059", "-1.18 | -1.27 | 0.600 | 2.555", "-0.59 | -0.63 | 0.148 | 1.410", "0.00 | 0.00 | 0.000 | 0.584", "0.25 | 0.27 | 0.026 | 0.334", "0.50 | 0.54 | 0.100 | 0.151", "0.75 | 0.81 | 0.213 | 0.039", "1.00 | 1.08 | (0.347) | 0.000", "1.48 | 1.60 | (0.615) | 0.150", "1.95 | 2.11 | – | 0.616", "2.41 | 2.61 | – | 1.420", "2.88 | 3.11 | – | 2.626"]}, "host_crystal": {"primitive_cell_Å": ["3.1071 0.0000 0.0000", "-1.5536 2.6908 0.0000", "0.0000 0.0000 4.9789"], "supercell_matrix": [[-4, 0, 0], [1, -2, 2], [2, 5, 0]], "nearest_image_Å": 12.4, "means_over_directions_in_r²SCAN": {"optical_permittivity": 4.24, "static_permittivity": 8.23, "mean_longitudinal_optical_phonon_meV": 113}, "masses_of_one_band_and_valley_in_HSE06": {"electron": {"density_of_states": 0.3, "harmonic_mean": 0.3}, "hole": {"density_of_states": 1.6, "harmonic_mean": 0.64}}}, "notes_on_the_results": {"notes_with_values_in_HSE06_unless_they_name_another_method": ["In r²SCAN the level lies outside the gap, so one of the two charges would give up its carrier to a band."]}, "run_times": ["HSE06 relaxation and search for lower electronic states in our DFT code, 3 runs (160 atoms): 21 to 30 s each on one H100.", "HSE06 in our DFT code: both charges' relaxations, the points of both curves, and the searches for lower electronic states (160 atoms): 169 s on one H100.", "HSE06 relaxation of the perfect supercell, and band edges in the primitive cell, in our DFT code (160 atoms): 16 s on one H200.", "HSE06 electron–phonon couplings with the band edges in our DFT code (160 atoms): 83 s on one H100.", "DD-r²SCAN in our DFT code: both charges' relaxations, the points of both curves, and the searches for lower electronic states (160 atoms): 260 s on one H100.", "DD-r²SCAN relaxation of the perfect supercell, and band edges in the primitive cell, in our DFT code (160 atoms): 17 s on one H200.", "HISS in our DFT code: both charges' relaxations, the points of both curves, and the searches for lower electronic states (160 atoms): 156 s on one H100.", "HISS relaxation of the perfect supercell, and band edges in the primitive cell, in our DFT code (160 atoms): 34 s on one H200.", "r²SCAN in our DFT code: both charges' relaxations, the points of both curves, and the searches for lower electronic states (160 atoms): 591 s on 32 vCPUs (Intel Xeon 6975P-C).", "r²SCAN relaxation of the perfect supercell, and band edges in the primitive cell, in our DFT code (160 atoms): 12 s on one H200."]}